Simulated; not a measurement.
{"formula": "Gd2TiMoO8", "space_group": "I-4", "property": "electric field gradients and quadrupole couplings", "method": {"name": "r²SCAN", "program": "dft", "known_error": "In our tests on 74 crystals, none a known magnet or with a U, 83 quadrupole couplings lay typically 10% from the measured ones, but small ones can be far off, and in four salts with nearly degenerate d orbitals Fe's Mössbauer splittings were mostly 1.6 to 3 times too large."}, "notes": ["The gradients are for atoms at rest. Vzz is the tensor's principal value of largest size. A coupling is the size of eQVzz/h, for the isotope's tabulated quadrupole moment Q (Stone, IAEA, INDC(NDS)-0833, 2021). A site's number counts its element's sites in the structure's order.", "Spin–orbit coupling is left out, which can move the gradients at and beside Gd. In our tests it moved some heavy elements' by next to nothing, and Bi's in Bi₂Se₃ by over half.", "The gradient at Gd1 and Gd2 is less sure than the known error says: in our tests on three metals, Gd's was 0.4 to 1.6 times the measured one.", "The gradients are those of the magnetic state, whose order, uneven filling of the orbitals or slight distortion can give a site a gradient or an asymmetry that the structure's symmetry forbids. Where it makes a site's atoms differ, the largest is given. An NQR line leaves out the hyperfine field of that order, which would split it.", "The remaining notes are on the crystal's structure and ground state.", "The gap in r²SCAN is typically 20 to 30% too narrow, by our tests.", "r²SCAN can choose the wrong magnetic order, or give one to a crystal that really has none."], "caution": "Some of these results are doubtful; see the notes after them.", "values": {"sites": {"Gd1": {"Vzz_1e21_V_per_m2": 1.22, "asymmetry": 0.0, "isotope": "155Gd", "quadrupole_coupling_size_MHz": 37.4, "highest_NQR_line_MHz": 18.7}, "Gd2": {"Vzz_1e21_V_per_m2": -13.6, "asymmetry": 0.0, "isotope": "155Gd", "quadrupole_coupling_size_MHz": 418, "highest_NQR_line_MHz": 209}, "Ti": {"Vzz_1e21_V_per_m2": 3.57, "asymmetry": 0.0, "Vzz_axis": "along c", "isotope": "49Ti", "quadrupole_coupling_size_MHz": 21.3, "highest_NQR_line_MHz": 4.57}, "Mo": {"Vzz_1e21_V_per_m2": 9.66, "asymmetry": 0.0, "isotope": "95Mo", "quadrupole_coupling_size_MHz": 5.14, "highest_NQR_line_MHz": 1.54}, "O1": {"Vzz_1e21_V_per_m2": 3.33, "asymmetry": 0.24, "isotope": "17O", "quadrupole_coupling_size_MHz": 2.06, "highest_NQR_line_MHz": 0.612}, "O2": {"Vzz_1e21_V_per_m2": 1.26, "asymmetry": 0.91, "isotope": "17O", "quadrupole_coupling_size_MHz": 0.778, "highest_NQR_line_MHz": 0.209}}}, "structure": {"cell": {"a": 5.187, "c": 11.177}, "sites": [["Gd", "2a", 0, 0, 0], ["Gd", "2c", 0, 0.5, 0.25], ["Ti", "2b", 0, 0, 0.5], ["Mo", "2d", 0, 0.5, 0.75], ["O", "8g", 0.1574, 0.2537, 0.8333], ["O", "8g", 0.1659, 0.7488, 0.4121]], "relaxed_in": "r²SCAN", "starting_structure": "a guess, made by putting other elements into another crystal's structure, and relaxing or resizing it with learned potentials"}, "ground_state": {"method": "r²SCAN", "program": "dft", "energy_above_hull_meV_per_atom": 0, "magnetic_order": "ferrimagnetic"}, "notes_on_the_results": {"notes": ["Where the asymmetry is near 1, Vzz's sign and axis say little.", "The remaining notes are on the crystal's structure and ground state.", "Its opposed Gd moments are equal, as in an antiferromagnet, and it counts as ferrimagnetic only because no symmetry relates their sites."]}, "run_times": {"this_property": ["r²SCAN single point with electric field gradients (12 atoms, 256 k-points, spin-polarised): 1.8 min on 4 vCPUs (Intel Xeon)."]}}